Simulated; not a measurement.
{"formula": "Sc2GeS4", "space_group": "Pnma", "property": "infrared spectrum", "method": {"name": "r²SCAN, from the harmonic vibrations at Γ and the Born charges", "program": "dft", "known_error": "In our tests of r²SCAN on 200 measured infrared and Raman lines of 41 crystals, half of the frequencies were within 1.6% and nine in ten within 7%, soft ones worst, but no intensity was compared with a measurement."}, "notes": ["By symmetry, the optical modes are 14Ag + 7B1g + 14B2g + 7B3g, seen in Raman spectra alone; 13B1u + 6B2u + 13B3u, seen in infrared spectra alone; and 7Au, seen in neither.", "Only a few kinds of bond are examined in naming a mode's motion, so it may also stretch others.", "The lines are at their harmonic, transverse frequencies. Stability away from Γ wasn't calculated. Intensities are areas, averaged over directions and for a mole of the formula as it's written. A relative one has the largest as 100, and is null where symmetry forbids the line. Brackets give the direction of the field that is absorbed. Only the main shares of the kinetic energy are given.", "The remaining notes are on the crystal's structure and ground state.", "The gap in r²SCAN is typically 20 to 30% too narrow, by our tests."], "caution": "Some of these results are doubtful; see the notes after them.", "values": {"infrared_active_lines": 32, "strongest_line_cm-1": 261, "its_intensity_km_per_mol": 703, "total_intensity_km_per_mol": 5392, "highest_polar_longitudinal_frequency_cm-1": 387, "lines": [{"frequency_cm-1": 17, "symmetry": "Au", "relative_intensity": null, "raman_active": false, "kinetic_energy": "Ge 89%"}, {"frequency_cm-1": 21, "symmetry": "B3g", "relative_intensity": null, "raman_active": true, "kinetic_energy": "Ge 91%"}, {"frequency_cm-1": 29, "symmetry": "B1g", "relative_intensity": null, "raman_active": true, "kinetic_energy": "Ge 97%"}, {"frequency_cm-1": 29, "symmetry": "B2u (∥ b)", "relative_intensity": 25, "raman_active": false, "kinetic_energy": "Ge 71%"}, {"frequency_cm-1": 45, "symmetry": "B3u (∥ a)", "relative_intensity": 0, "raman_active": false, "kinetic_energy": "Ge 46%, S 29%, Sc 25%"}, {"frequency_cm-1": 56, "symmetry": "Ag", "relative_intensity": null, "raman_active": true, "kinetic_energy": "Ge 53%, Sc 26%, S 21%"}, {"frequency_cm-1": 67, "symmetry": "Ag", "relative_intensity": null, "raman_active": true, "kinetic_energy": "Ge 71%, S 22%"}, {"frequency_cm-1": 69, "symmetry": "Au", "relative_intensity": null, "raman_active": false, "kinetic_energy": "Sc 50%, S 47%"}, {"frequency_cm-1": 70, "symmetry": "B1u (∥ c)", "relative_intensity": 3, "raman_active": false, "kinetic_energy": "S 39%, Sc 35%, Ge 26%"}, {"frequency_cm-1": 79, "symmetry": "B1g", "relative_intensity": null, "raman_active": true, "kinetic_energy": "Sc 63%, S 37%"}, {"frequency_cm-1": 79, "symmetry": "B2g", "relative_intensity": null, "raman_active": true, "kinetic_energy": "Ge 61%, S 23%, Sc 17%"}, {"frequency_cm-1": 85, "symmetry": "B3u (∥ a)", "relative_intensity": 2, "raman_active": false, "kinetic_energy": "S 78%, Sc 21%"}, {"frequency_cm-1": 86, "symmetry": "B1u (∥ c)", "relative_intensity": 0, "raman_active": false, "kinetic_energy": "S 38%, Ge 37%, Sc 24%"}, {"frequency_cm-1": 86, "symmetry": "B3g", "relative_intensity": null, "raman_active": true, "kinetic_energy": "Sc 64%, S 31%"}, {"frequency_cm-1": 88, "symmetry": "Au", "relative_intensity": null, "raman_active": false, "kinetic_energy": "Sc 58%, S 34%"}, {"frequency_cm-1": 91, "symmetry": "B2u (∥ b)", "relative_intensity": 0, "raman_active": false, "kinetic_energy": "Sc 55%, S 42%"}, {"frequency_cm-1": 96, "symmetry": "B2g", "relative_intensity": null, "raman_active": true, "kinetic_energy": "Ge 43%, S 30%, Sc 27%"}, {"frequency_cm-1": 104, "symmetry": "B1u (∥ c)", "relative_intensity": 18, "raman_active": false, "kinetic_energy": "S 48%, Ge 44%"}, {"frequency_cm-1": 111, "symmetry": "B3u (∥ a)", "relative_intensity": 23, "raman_active": false, "kinetic_energy": "Ge 38%, S 37%, Sc 25%"}, {"frequency_cm-1": 111, "symmetry": "Ag", "relative_intensity": null, "raman_active": true, "kinetic_energy": "S 41%, Sc 36%, Ge 24%"}, {"frequency_cm-1": 114, "symmetry": "B2g", "relative_intensity": null, "raman_active": true, "kinetic_energy": "S 44%, Ge 37%, Sc 19%"}, {"frequency_cm-1": 114, "symmetry": "B3u (∥ a)", "relative_intensity": 1, "raman_active": false, "kinetic_energy": "Ge 42%, Sc 34%, S 24%"}, {"frequency_cm-1": 129, "symmetry": "Ag", "relative_intensity": null, "raman_active": true, "kinetic_energy": "S 80%, Sc 19%"}, {"frequency_cm-1": 129, "symmetry": "B3g", "relative_intensity": null, "raman_active": true, "kinetic_energy": "Sc 51%, S 47%"}, {"frequency_cm-1": 130, "symmetry": "B1g", "relative_intensity": null, "raman_active": true, "kinetic_energy": "Sc 54%, S 45%"}, {"frequency_cm-1": 142, "symmetry": "B2g", "relative_intensity": null, "raman_active": true, "kinetic_energy": "S 73%, Sc 26%"}, {"frequency_cm-1": 144, "symmetry": "B1u (∥ c)", "relative_intensity": 0, "raman_active": false, "kinetic_energy": "Sc 43%, S 43%"}, {"frequency_cm-1": 150, "symmetry": "Au", "relative_intensity": null, "raman_active": false, "kinetic_energy": "S 93%"}, {"frequency_cm-1": 156, "symmetry": "B2u (∥ b)", "relative_intensity": 100, "raman_active": false, "kinetic_energy": "S 79%, Sc 21%", "motion": "stretches Sc–S and Ge–S"}, {"frequency_cm-1": 170, "symmetry": "B2g", "relative_intensity": null, "raman_active": true, "kinetic_energy": "Sc 51%, S 34%, Ge 16%"}, {"frequency_cm-1": 170, "symmetry": "B3u (∥ a)", "relative_intensity": 7, "raman_active": false, "kinetic_energy": "S 60%, Sc 34%"}, {"frequency_cm-1": 178, "symmetry": "B1u (∥ c)", "relative_intensity": 16, "raman_active": false, "kinetic_energy": "S 69%, Sc 25%"}, {"frequency_cm-1": 183, "symmetry": "B1u (∥ c)", "relative_intensity": 0, "raman_active": false, "kinetic_energy": "S 54%, Sc 25%, Ge 21%"}, {"frequency_cm-1": 185, "symmetry": "Ag", "relative_intensity": null, "raman_active": true, "kinetic_energy": "Sc 57%, S 34%"}, {"frequency_cm-1": 191, "symmetry": "B1g", "relative_intensity": null, "raman_active": true, "kinetic_energy": "S 91%", "motion": "stretches Sc–S and Ge–S"}, {"frequency_cm-1": 194, "symmetry": "Ag", "relative_intensity": null, "raman_active": true, "kinetic_energy": "S 47%, Sc 45%"}, {"frequency_cm-1": 194, "symmetry": "B3g", "relative_intensity": null, "raman_active": true, "kinetic_energy": "S 95%", "motion": "stretches Ge–S and Sc–S"}, {"frequency_cm-1": 202, "symmetry": "B2g", "relative_intensity": null, "raman_active": true, "kinetic_energy": "S 48%, Sc 45%"}, {"frequency_cm-1": 209, "symmetry": "B3u (∥ a)", "relative_intensity": 18, "raman_active": false, "kinetic_energy": "S 79%"}, {"frequency_cm-1": 213, "symmetry": "B2u (∥ b)", "relative_intensity": 0, "raman_active": false, "kinetic_energy": "S 97%"}, {"frequency_cm-1": 214, "symmetry": "Au", "relative_intensity": null, "raman_active": false, "kinetic_energy": "S 97%"}, {"frequency_cm-1": 214, "symmetry": "B2g", "relative_intensity": null, "raman_active": true, "kinetic_energy": "S 74%, Sc 25%"}, {"frequency_cm-1": 221, "symmetry": "B3g", "relative_intensity": null, "raman_active": true, "kinetic_energy": "S 91%"}, {"frequency_cm-1": 221, "symmetry": "B3u (∥ a)", "relative_intensity": 2, "raman_active": false, "kinetic_energy": "S 66%, Sc 25%"}, {"frequency_cm-1": 222, "symmetry": "B1g", "relative_intensity": null, "raman_active": true, "kinetic_energy": "S 90%", "motion": "stretches Sc–S"}, {"frequency_cm-1": 222, "symmetry": "Ag", "relative_intensity": null, "raman_active": true, "kinetic_energy": "S 88%", "motion": "stretches Sc–S"}, {"frequency_cm-1": 233, "symmetry": "B1u (∥ c)", "relative_intensity": 8, "raman_active": false, "kinetic_energy": "S 64%, Sc 29%"}, {"frequency_cm-1": 246, "symmetry": "Ag", "relative_intensity": null, "raman_active": true, "kinetic_energy": "S 57%, Sc 39%"}, {"frequency_cm-1": 250, "symmetry": "B2g", "relative_intensity": null, "raman_active": true, "kinetic_energy": "S 59%, Sc 38%"}, {"frequency_cm-1": 256, "symmetry": "Au", "relative_intensity": null, "raman_active": false, "kinetic_energy": "S 67%, Sc 33%", "motion": "stretches Sc–S"}, {"frequency_cm-1": 256, "symmetry": "B3g", "relative_intensity": null, "raman_active": true, "kinetic_energy": "S 68%, Sc 32%", "motion": "stretches Sc–S"}, {"frequency_cm-1": 257, "symmetry": "B2u (∥ b)", "relative_intensity": 89, "raman_active": false, "kinetic_energy": "S 70%, Sc 30%", "motion": "stretches Sc–S"}, {"frequency_cm-1": 258, "symmetry": "B1g", "relative_intensity": null, "raman_active": true, "kinetic_energy": "S 72%, Sc 28%", "motion": "stretches Sc–S"}, {"frequency_cm-1": 261, "symmetry": "B3u (∥ a)", "relative_intensity": 100, "raman_active": false, "kinetic_energy": "S 62%, Sc 29%", "motion": "stretches Sc–S"}, {"frequency_cm-1": 263, "symmetry": "Ag", "relative_intensity": null, "raman_active": true, "kinetic_energy": "S 68%, Sc 28%", "motion": "stretches Sc–S"}, {"frequency_cm-1": 263, "symmetry": "B2g", "relative_intensity": null, "raman_active": true, "kinetic_energy": "S 75%, Sc 25%", "motion": "stretches Sc–S"}, {"frequency_cm-1": 267, "symmetry": "B1g", "relative_intensity": null, "raman_active": true, "kinetic_energy": "S 62%, Sc 38%", "motion": "stretches Sc–S"}, {"frequency_cm-1": 267, "symmetry": "B3g", "relative_intensity": null, "raman_active": true, "kinetic_energy": "S 63%, Sc 37%", "motion": "stretches Sc–S"}, {"frequency_cm-1": 268, "symmetry": "B2u (∥ b)", "relative_intensity": 88, "raman_active": false, "kinetic_energy": "S 54%, Sc 46%", "motion": "stretches Sc–S"}, {"frequency_cm-1": 268, "symmetry": "Au", "relative_intensity": null, "raman_active": false, "kinetic_energy": "S 54%, Sc 46%", "motion": "stretches Sc–S"}, {"frequency_cm-1": 269, "symmetry": "B1u (∥ c)", "relative_intensity": 8, "raman_active": false, "kinetic_energy": "S 78%"}, {"frequency_cm-1": 270, "symmetry": "Ag", "relative_intensity": null, "raman_active": true, "kinetic_energy": "S 73%, Sc 15%", "motion": "stretches Ge–S and Sc–S"}, {"frequency_cm-1": 277, "symmetry": "B1u (∥ c)", "relative_intensity": 93, "raman_active": false, "kinetic_energy": "S 62%, Sc 37%", "motion": "stretches Sc–S"}, {"frequency_cm-1": 277, "symmetry": "B3u (∥ a)", "relative_intensity": 37, "raman_active": false, "kinetic_energy": "S 55%, Sc 44%", "motion": "stretches Sc–S"}, {"frequency_cm-1": 281, "symmetry": "Ag", "relative_intensity": null, "raman_active": true, "kinetic_energy": "S 80%, Sc 20%", "motion": "stretches Sc–S"}, {"frequency_cm-1": 284, "symmetry": "B2g", "relative_intensity": null, "raman_active": true, "kinetic_energy": "S 83%", "motion": "stretches Ge–S and Sc–S"}, {"frequency_cm-1": 287, "symmetry": "B1u (∥ c)", "relative_intensity": 74, "raman_active": false, "kinetic_energy": "S 56%, Sc 42%", "motion": "stretches Sc–S"}, {"frequency_cm-1": 310, "symmetry": "B2g", "relative_intensity": null, "raman_active": true, "kinetic_energy": "S 70%, Sc 20%"}, {"frequency_cm-1": 314, "symmetry": "B3u (∥ a)", "relative_intensity": 36, "raman_active": false, "kinetic_energy": "S 75%, Sc 17%", "motion": "stretches Sc–S"}, {"frequency_cm-1": 321, "symmetry": "Ag", "relative_intensity": null, "raman_active": true, "kinetic_energy": "S 60%, Sc 36%", "motion": "stretches Sc–S"}, {"frequency_cm-1": 329, "symmetry": "B2g", "relative_intensity": null, "raman_active": true, "kinetic_energy": "S 60%, Sc 38%", "motion": "stretches Sc–S"}, {"frequency_cm-1": 332, "symmetry": "B3u (∥ a)", "relative_intensity": 0, "raman_active": false, "kinetic_energy": "S 62%, Sc 37%", "motion": "stretches Sc–S"}, {"frequency_cm-1": 334, "symmetry": "B1u (∥ c)", "relative_intensity": 8, "raman_active": false, "kinetic_energy": "S 91%", "motion": "stretches Sc–S"}, {"frequency_cm-1": 340, "symmetry": "Ag", "relative_intensity": null, "raman_active": true, "kinetic_energy": "S 56%, Sc 37%", "motion": "stretches Sc–S"}, {"frequency_cm-1": 350, "symmetry": "B3u (∥ a)", "relative_intensity": 0, "raman_active": false, "kinetic_energy": "S 80%, Sc 16%", "motion": "stretches Sc–S"}, {"frequency_cm-1": 357, "symmetry": "B1u (∥ c)", "relative_intensity": 3, "raman_active": false, "kinetic_energy": "S 54%, Sc 39%", "motion": "stretches Sc–S"}, {"frequency_cm-1": 362, "symmetry": "B2g", "relative_intensity": null, "raman_active": true, "kinetic_energy": "S 61%, Sc 37%", "motion": "stretches Sc–S"}, {"frequency_cm-1": 363, "symmetry": "Ag", "relative_intensity": null, "raman_active": true, "kinetic_energy": "S 76%, Sc 23%", "motion": "stretches Sc–S"}, {"frequency_cm-1": 367, "symmetry": "B1u (∥ c)", "relative_intensity": 2, "raman_active": false, "kinetic_energy": "S 60%, Sc 40%", "motion": "stretches Sc–S"}, {"frequency_cm-1": 370, "symmetry": "B3u (∥ a)", "relative_intensity": 2, "raman_active": false, "kinetic_energy": "S 50%, Sc 49%", "motion": "stretches Sc–S"}, {"frequency_cm-1": 376, "symmetry": "B2g", "relative_intensity": null, "raman_active": true, "kinetic_energy": "S 68%, Sc 27%", "motion": "stretches Sc–S"}]}, "structure": {"cell": {"a": 11.869, "b": 3.719, "c": 13.451}, "sites": [["Sc", "4c", 0.0797, 0.25, 0.1195], ["Sc", "4c", 0.0823, 0.25, 0.5863], ["Ge", "4c", 0.3055, 0.25, 0.329], ["S", "4c", 0.0827, 0.25, 0.9255], ["S", "4c", 0.2884, 0.25, 0.6644], ["S", "4c", 0.3784, 0.25, 0.9667], ["S", "4c", 0.4631, 0.25, 0.2204]], "relaxed_in": "r²SCAN", "starting_structure": "a calculated one from the Alexandria database"}, "ground_state": {"method": "r²SCAN", "program": "dft", "energy_above_hull_meV_per_atom": 78, "magnetic_order": "none"}, "notes_on_the_results": {"notes": ["The second strongest line, at 156 cm⁻¹, is 100% as strong as the strongest, so a small error could make them change places.", "The Born charges, as means over directions and each element's atoms, are 3.87 for Sc, 3.28 for Ge and −2.75 for S. A line's dipole needn't follow from the mean Born charges, since their principal values run from 2.63 to 4.31 for Sc and from −3.82 to −1.76 for S.", "The lowest vibration at Γ, at 17 cm⁻¹, is too near zero to tell whether the crystal would distort."]}, "run_times": {"this_property": ["r²SCAN DFPT Γ-point phonons, permittivity and Born charges with their ground state (28 atoms, 40 k-points, further k-points of its own for the field's response): 10 s on one H100 GPU.", "r²SCAN DFPT Γ-point phonons with their ground state (28 atoms, 162 k-points): 6.8 min on 16 vCPUs (Intel Xeon 6975P-C).", "Together these used 1.8 vCPU-hours and 10 s of an H100."]}}